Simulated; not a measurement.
{"material": "amorphous Ta₃₉Zr₃₈Hf₂₃ oxide", "nominal_atomic_percent": {"Hf": 7.2, "O": 68.7, "Ta": 12.21, "Zr": 11.89}, "how_its_cells_were_made": "The learned potential PET-MAD-S 1.6 cooled 6 melts of about 98 atoms (starting temperature 4000 to 4500 K) at 89 to 98 K/ps, with its pressure corrected to DFT's, to 45% of their starting temperature, and then to 300 K in a few ps. VASP, in r²SCAN+rVV10 without spin, then relaxed each glass's atoms and volume at 0 K. Springs kept the hot anions from pairing. So fast a quench leaves more disorder than a real glass has, and the composition may really crystallise or unmix.", "cell": "Number 5 of 6. One cell's values scatter about the glass's.", "atoms_in_the_cell": {"Hf": 7, "O": 68, "Ta": 12, "Zr": 12}, "structure": {"method": "A learned potential's quench, last relaxed in r²SCAN+rVV10 by our DFT code.", "cubic_cell_side_angstrom": 10.97, "positions_angstrom": {"Hf": [[10.24, 9.1, 4.69], [7.56, 6.04, 1.05], [0.55, 3.21, 3.56], [8.38, 3.19, 5.55], [6.32, 2.0, 8.24], [3.37, 3.35, 8.62], [5.08, 4.49, 0.18]], "O": [[8.88, 7.29, 0.17], [5.5, 3.33, 4.79], [1.02, 5.12, 2.79], [5.78, 9.3, 10.14], [4.01, 1.54, 3.3], [8.5, 10.95, 0.6], [2.14, 10.2, 0.16], [1.73, 2.86, 1.78], [8.73, 8.56, 6.1], [1.41, 3.05, 7.9], [5.3, 8.39, 3.7], [3.31, 10.54, 8.93], [5.3, 3.43, 9.38], [8.83, 2.76, 1.15], [0.46, 0.25, 7.91], [0.26, 8.54, 6.7], [8.73, 6.79, 8.37], [10.49, 1.64, 3.06], [4.38, 1.76, 7.71], [1.26, 4.51, 5.29], [6.4, 4.33, 1.87], [10.44, 2.49, 6.03], [0.58, 8.23, 3.43], [6.77, 3.97, 7.18], [5.59, 6.5, 0.59], [9.73, 4.11, 4.24], [9.48, 4.51, 7.08], [10.4, 6.53, 4.98], [7.76, 1.62, 6.76], [7.76, 2.21, 3.88], [3.61, 8.85, 7.1], [7.5, 5.08, 5.05], [4.62, 2.72, 1.11], [0.12, 8.29, 9.21], [3.62, 5.22, 1.66], [4.0, 4.49, 7.04], [4.16, 10.31, 5.18], [3.13, 4.61, 10.2], [6.67, 1.03, 9.87], [8.9, 10.16, 3.4], [5.96, 10.85, 7.46], [5.63, 6.8, 6.41], [10.83, 1.3, 10.55], [2.9, 7.57, 3.36], [4.57, 10.94, 0.57], [1.01, 10.46, 4.79], [8.88, 7.84, 3.66], [6.92, 6.76, 2.92], [0.98, 5.84, 7.86], [6.84, 9.96, 4.91], [2.66, 1.89, 10.17], [7.19, 5.02, 10.32], [8.62, 9.81, 8.34], [1.68, 1.97, 4.7], [6.82, 9.22, 1.65], [4.48, 5.84, 4.37], [2.51, 0.64, 6.44], [3.71, 8.32, 1.13], [2.41, 10.69, 2.63], [2.99, 7.93, 9.45], [10.97, 4.3, 10.74], [10.91, 9.22, 1.05], [1.14, 6.85, 0.73], [9.15, 5.49, 2.16], [6.6, 0.98, 1.94], [9.77, 10.9, 5.81], [2.48, 6.97, 5.93], [8.62, 3.08, 9.15]], "Ta": [[7.22, 8.83, 3.38], [0.41, 4.31, 6.93], [4.07, 10.75, 7.19], [5.36, 4.93, 5.82], [6.65, 10.77, 0.33], [9.56, 8.34, 7.79], [10.65, 7.78, 0.03], [9.8, 2.84, 10.62], [0.46, 0.84, 6.14], [2.85, 0.45, 4.35], [8.86, 5.88, 3.95], [3.94, 9.26, 10.44]], "Zr": [[1.8, 4.74, 0.88], [7.97, 4.92, 8.49], [3.21, 1.34, 1.23], [4.7, 6.81, 2.41], [4.3, 7.86, 5.38], [5.88, 2.66, 2.9], [1.87, 7.68, 7.76], [1.86, 8.84, 1.95], [1.41, 0.44, 9.66], [1.36, 6.45, 4.27], [8.76, 0.98, 2.41], [7.8, 10.53, 6.52]]}}, "density": {"method": "The volume that VASP's r²SCAN+rVV10 gave after the learned potential's quench.", "known_error": "It was 4% from the measured density (root mean square) in 45 oxide glasses and dense films.", "g_per_cm3": 7.05}, "thermal_conductivity": {"method": "Calculated by the harmonic theory of Allen and Feldman, in r²SCAN+rVV10 without spin, by our plane-wave PAW DFT code. That relaxed the cell's atoms again at its volume, to 0.003 eV/Å, and found its force constants by perturbation theory, at 500 eV and Γ. They were interpolated to 4×4×4 wavevectors, with the long-ranged forces of the Born charges. A mode's diffusivity sums its couplings to the others by the heat flux, and we gave that sum's delta function a Gaussian's standard deviation of 1.1 meV, which is four spacings of the lower half of the modes. The modes have Bose–Einstein statistics, and the structure is frozen at every temperature. Anharmonicity, the long free paths of sound waves, any electrons' heat and a film's interfaces are left out.", "known_error": "It usually reads low, and it failed its check on films. For about 55 bulk oxide glasses at room temperature, it gave a median 0.8 of the measured value, and 0.65 to 1.1 for eight in ten. About a quarter of those were measured as diffusivities, which we multiplied by our own heat capacities. For 19 oxide and nitride films the median was 0.8 too, but that range was 0.5 to 1.6, and it predicted the changes between one laboratory's films no better than assuming none. In–Zn and In–Ga–Zn oxides read 0.45 to 0.75, and no oxide of Hf or Zr could be checked. Other temperatures are nearly unchecked, and the cold values can be much lower still, as Si₃N₄'s was at 100 K.", "at_300_k_w_per_m_k": 0.778, "along_x_y_and_z_at_300_k_w_per_m_k": [0.725, 0.767, 0.841], "by_temperature_w_per_m_k": {"100 K": 0.382, "150 K": 0.529, "200 K": 0.638, "250 K": 0.719, "300 K": 0.778, "400 K": 0.853, "500 K": 0.897, "600 K": 0.923}}, "dielectric_response": {"method": "Perturbation theory in r²SCAN+rVV10 by our DFT code, on a shifted 2×2×2 mesh, with the ions' part from the harmonic modes at Γ. One soft mode can dominate that part in a cell.", "known_error": "These weren't themselves checked against measurements. In 356 oxide cells both constants were a median 2% above those of a method in VASP, whose static constant erred by about 25% against measured oxides. That one was 1.6 to 1.8 times too high for five of nine films with much La or Zr, and only 0.4 to 0.6 of the four highest measured constants, those of Nb₂O₅, SrTa₂O₆, LaLuO₃ and a bismuth borate.", "electronic_dielectric_constant": 4.3, "static_dielectric_constant": 17.5, "mean_born_charges_e": {"Hf": 5.19, "O": -2.45, "Ta": 5.59, "Zr": 5.29}}, "run_times": ["r²SCAN+rVV10 relaxation, perturbation theory with a field and Allen–Feldman sums in our DFT code (99 atoms): 620 s on 16 vCPUs (AMD EPYC)."]}